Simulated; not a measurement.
{"formula": "Ba2GaHP4O14", "space_group": "P-1", "property": "elastic stiffness", "method": {"name": "r²SCAN, from the stresses under strains of about 1% with the atoms relaxed, at 0 K", "program": "dft", "known_error": "In our tests of r²SCAN on semiconductors and insulators without moments, the bulk modulus was typically 6% from the measured one (167 crystals), and the shear modulus 4%, mostly too high (57)."}, "notes": ["The constants are the independent ones, in Voigt's notation, with x along a and y in the plane of a and b.", "The first three moduli are a polycrystal's, as Hill's means of Reuss's and Voigt's bounds, and they give the sound speeds and the Debye temperature. The hydrostatic bulk modulus is a single crystal's, in the limit of zero pressure. The minimum conductivity is Cahill's estimate of what vibrations alone would carry in the same solid fully disordered, at high temperature, and isn't the crystal's.", "An elastically stable crystal can still have unstable vibrations.", "The remaining notes are on the crystal's structure and ground state.", "The gap in r²SCAN is typically 20 to 30% too narrow, by our tests."], "values": {"bulk_modulus_GPa": 66.1, "shear_modulus_GPa": 32.8, "young_modulus_GPa": 84.5, "poisson_ratio": 0.29, "elastically_stable": true, "elastic_constants_GPa": {"C11": 131, "C12": 54.2, "C13": 40.4, "C22": 95.9, "C23": 47.1, "C33": 119, "C44": 43.2, "C55": 47.4, "C66": 27.7, "C14": -9.3, "C15": -5.3, "C16": 19.4, "C24": -3.8, "C25": -13.2, "C26": 19.3, "C34": 10.4, "C35": -3.8, "C36": -0.5, "C45": -4.5, "C46": -6.6, "C56": -14.2}, "density_g_per_cm3": 4.14, "hydrostatic_bulk_modulus_GPa": 62.3, "bulk_modulus_bounds_GPa": [62.3, 69.9], "shear_modulus_bounds_GPa": [28.4, 37.3], "universal_anisotropy_index": 1.7, "bulk_over_shear_modulus": 2.01, "young_moduli_along_x_y_z_GPa": [92.3, 57.4, 85.7], "linear_compressibilities_along_x_y_z_per_TPa": [4.45, 7.73, 3.86], "longitudinal_sound_speed_km_per_s": 5.15, "transverse_sound_speed_km_per_s": 2.82, "mean_sound_speed_km_per_s": 3.14, "debye_temperature_K": 401, "minimum_lattice_thermal_conductivity_W_per_m_K": 1.1}, "structure": {"cell": {"a": 4.796, "b": 7.635, "c": 8.546, "alpha": 107.99, "beta": 97.06, "gamma": 106.26}, "sites": [["Ba", "2i", 0.1582, 0.4728, 0.7411], ["Ga", "1a", 0, 0, 0], ["H", "1b", 0, 0, 0.5], ["P", "2i", 0.3757, 0.1698, 0.375], ["P", "2i", 0.4491, 0.8165, 0.1383], ["O", "2i", 0.1546, 0.1482, 0.4888], ["O", "2i", 0.2235, 0.1316, 0.8682], ["O", "2i", 0.2552, 0.2031, 0.2158], ["O", "2i", 0.2559, 0.8387, 0.9945], ["O", "2i", 0.3317, 0.671, 0.5304], ["O", "2i", 0.3357, 0.6119, 0.1401], ["O", "2i", 0.4176, 0.9586, 0.3131]], "relaxed_in": "r²SCAN", "starting_structure": "a measured one from the Crystallography Open Database"}, "ground_state": {"method": "r²SCAN", "program": "dft", "energy_above_hull_meV_per_atom": 0, "magnetic_order": "none"}, "run_times": {"this_property": ["r²SCAN relaxation in a fixed cell for the elastic constants, 13 runs (22 atoms, 72 k-points): from 13 s (2 steps) to 39 s (7 steps) on 16 vCPUs (AMD EPYC), summing to 5.5 min."]}}